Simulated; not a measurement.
{"formula": "Rb2AcPuO6", "space_group": "Fm-3m", "property": "Bader charges", "method": {"name": "r²SCAN+U (U = 1 eV on Pu), with Bader's analysis of the density", "program": "our DFT code", "known_error": "In our tests on over 100 crystals, our DFT code's and VASP's mean charges of an element differed by 0.01 e in the median, and by about 0.3 e at most, in perchlorates, where our DFT code's match a calculation with all the electrons."}, "notes": ["A Bader charge is not an oxidation state: in a salt it's usually smaller, and in an alloy it also counts how the atoms share the space.", "Our own script averages the atoms' charges, and gives any maximum of the density on a bond between two like atoms of a non-metal or metalloid to those atoms.", "The values leave out spin–orbit coupling.", "The remaining notes are on the crystal's structure and ground state.", "With spin–orbit coupling a gap in r²SCAN+U is usually too narrow, so it needn't be nearer the real one than the gap without.", "r²SCAN+U can choose the wrong magnetic order, or give one to a crystal that really has none."], "caution": "The crystal's structure or ground state is in some doubt; see the notes after the results.", "values": {"mean_charges_e": {"Rb": 0.86, "Ac": 2.31, "Pu": 2.76, "O": -1.13}, "mean_basin_volumes_Å3": {"Rb": 24.4, "Ac": 21.7, "Pu": 12.9, "O": 16.0}}, "structure": {"cell": {"a": 8.949}, "sites": [["Rb", "8c", 0.25, 0.25, 0.25], ["Ac", "4a", 0, 0, 0], ["Pu", "4b", 0.5, 0.5, 0.5], ["O", "24e", 0.2755, 0, 0]], "relaxed_in": "r²SCAN+U (U = 1 eV on Pu)", "starting_structure": "a calculated one from the Alexandria database"}, "ground_state": {"method": "r²SCAN+U", "program": "our DFT code", "energy_above_hull_meV_per_atom": 1, "magnetic_order": "antiferromagnetic"}, "notes_on_the_results": {"notes": ["The remaining notes are on the crystal's structure and ground state.", "The ground state's moments on plutonium are the spins alone, without the orbital moments that spin–orbit coupling brings. The real moments on plutonium, and their order, may be quite different, or they may vanish."]}, "run_times": {"this_property": ["Our DFT code, r²SCAN+U single point with Bader charges (20 atoms, 108 k-points, spin-polarised): 16 s on 16 vCPUs (AMD EPYC)."]}}